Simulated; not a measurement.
{"formula": "HfZr2Pt", "space_group": "P4/mmm", "property": "Bader charges", "method": {"name": "r²SCAN, with Bader's analysis of an all-electron density by linearised augmented plane waves (LAPW), on the structure that was relaxed by PAW", "program": "The DFT code, after a first analysis in the DFT code", "known_error": "LAPW is used since a first analysis by PAW showed a very flat density between the atoms. There a small change of the density can create, remove or multiply the electrons outside the atoms, and the DFT code warns that even a small error or strain can change an atom's charge by over 1 e. We give no figure for LAPW's own error, and these values are for one functional, one volume and one k-mesh, and for its default basis. A larger basis can still change or remove a faint maximum."}, "notes": ["A Bader charge is not an oxidation state: in a salt it's usually smaller, and in an alloy it also counts how the atoms share the space.", "Our own script averages the atoms' charges, and gives any maximum of the density on a bond between two like atoms of a non-metal or metalloid to those atoms.", "Electrons between the atoms, as in an electride, count as an atom's unless the density has a maximum there.", "The values leave out spin–orbit coupling."], "values": {"mean_charges_e": {"Hf": 0.0, "Zr": 0.96, "Pt": -1.81}, "mean_basin_volumes_Å3": {"Hf": 22.1, "Zr": 17.0, "Pt": 24.9}, "electrons_outside_the_atoms_per_formula_unit": 0.12}, "structure": {"cell": {"a": 3.344, "c": 7.298}, "sites": [["Hf", "1a", 0, 0, 0], ["Zr", "2h", 0.5, 0.5, 0.2734], ["Pt", "1b", 0, 0, 0.5]], "relaxed_in": "r²SCAN", "starting_structure": "a calculated one from the Alexandria database"}, "ground_state": {"method": "r²SCAN", "program": "dft", "energy_above_hull_meV_per_atom": 82, "magnetic_order": "none"}, "notes_on_the_results": {"notes": ["The density has maxima away from the nuclei, whose 0.12 electrons per formula unit belong to no atom.", "Those maxima are faint: on the way to a nearby nucleus the density falls by at most 0.063%. The charges of a formula unit's atoms add up to the electrons outside the atoms, and so depend on them too.", "No other run in this record confirms LAPW's figures."]}, "run_times": {"this_property": ["r²SCAN single point with Bader charges (4 atoms, 2,700 k-points): 31 s on 4 vCPUs (Intel Xeon).", "r²SCAN all-electron LAPW single point with Bader charges (4 atoms, 2,700 k-points): 99 s on 4 vCPUs (Intel Xeon).", "Together these used 8.7 vCPU-minutes."]}}